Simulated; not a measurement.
{"formula": "NbGe2", "space_group": "Fddd", "property": "Bader charges", "method": {"name": "r²SCAN, with Bader's analysis of the density", "program": "our DFT code", "known_error": "In our tests on over 100 crystals, our DFT code's and VASP's mean charges of an element differed by 0.01 e in the median, and by about 0.3 e at most, in perchlorates, where our DFT code's match a calculation with all the electrons."}, "notes": ["A Bader charge is not an oxidation state: in a salt it's usually smaller, and in an alloy it also counts how the atoms share the space.", "Our own script averages the atoms' charges, and gives any maximum of the density on a bond between two like atoms of a non-metal or metalloid to those atoms.", "Electrons between the atoms, as in an electride, count as an atom's unless the density has a maximum there."], "values": {"mean_charges_e": {"Nb": 0.97, "Ge": -0.48}, "mean_basin_volumes_Å3": {"Nb": 14.8, "Ge": 17.1}}, "structure": {"origin_choice": 2, "cell": {"a": 4.989, "b": 8.879, "c": 8.841}, "sites": [["Nb", "8a", 0.125, 0.125, 0.125], ["Ge", "16f", 0.125, 0.4688, 0.125]], "relaxed_in": "r²SCAN", "starting_structure": "a calculated one from the Alexandria database"}, "ground_state": {"method": "r²SCAN", "program": "our DFT code", "energy_above_hull_meV_per_atom": 38, "magnetic_order": "none"}, "notes_on_the_results": {"notes": ["The remaining notes are on the crystal's structure and ground state.", "The crystal lies 38 meV per atom above another structure of this formula, one from the Materials Project in space group P6_222."]}, "run_times": {"this_property": ["Our DFT code, r²SCAN single point with Bader charges (6 atoms, 864 k-points): 19 s on 4 vCPUs (AMD EPYC)."]}}